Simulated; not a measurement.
{"material": "MoNi₃ on InAlP₂(110)", "family": "metallic compounds on III–V and II–VI semiconductors", "design": {"semiconductor": "InAlP2", "face": "(110)", "contact": "MoNi3"}, "name": "MoNi₃ on InAlP₂(110)", "semiconductor": "InAlP2", "semiconductor_face": "(110)", "contact": "MoNi3", "contact_structure": "relaxed from COD 1522820", "contact_space_group": "Pmmn", "spin": "none, so any magnetic order is left out", "terminating_element": null, "segregated_element": null, "method": "Periodic cells of alternating semiconductor and contact, each with two interfaces and its own orientation of the contact, which takes the strain. The learned potential PET-MAD chose each cell's endings and arrangement. Our DFT code then relaxed all but the semiconductor's middle in r²SCAN (PAW, 480 eV). A barrier joins r²SCAN's Fermi level to the bulk's HSE06 band edges through the electrostatic potential in that middle, with spin–orbit coupling in the valence edge. It and the interface energy are means of the cell's two interfaces. The interface energy is against the bulk semiconductor and the strained contact, whose strain energy is the learned potential's, at the chemical potentials given, which are in the middle of any range that is left free, and against the pure element for any added atoms. That with no reservoir has each cell at the potentials that favour it least, of those that the two crystals allow with the difference between the two mixed elements held as given. A relaxation has settled once its forces are under 0.12 eV/Å and the next step promises under 0.03 eV, or once they are under 0.35 eV/Å and two steps have gained under 0.03 eV.", "check_against_measurements": {"summary": "This method failed its comparison with measurements on such contacts. Against 47 published barriers of cleanly laid contacts on III–V crystals, nearly all pure metals and two on an antimony-covered face, it was 0.30 eV off (root mean square), and 0.19 eV too low on average. The difference between two contacts on one crystal was 0.22 eV off, which is worse than the 0.17 eV of predicting none, though the difference between two semiconductors under one metal did beat that. These compounds, the ordered alloys and interface energies are unchecked. So these values are this method's, and aren't known to be a real contact's.", "properties": {}}, "notes": ["every interface is clean and at 0 K; the search lets the outer 3 to 4 Å of each crystal mix, which for a reactive metal can take up most or all of the contact, as that may be only 11 Å thick", "the search is short and can miss the lowest arrangement, and the barriers have no image lowering or band bending", "the k-mesh is shifted to leave out the zone's centre, so states at a band's very edge aren't sampled; a negative barrier means that the Fermi level lies in the band, and its size is rough", "VASP supplied the band edges' small steps from the k-mesh to the true extrema, and the spin–orbit shift", "the two mixed elements' chemical potentials differ as the energies of formation of InP and AlP do, or as nearly as the contact allows", "InAlP₂ is an ordered crystal, which stands for the alloy with equal parts"], "caution": "Some of these results are doubtful; see the notes after them.", "electron_barrier_eV": 0.99, "hole_barrier_eV": 1.24, "hse06_band_gap_eV": 2.23, "interface_energy_J_per_m2": 0.72, "interface_energy_with_no_reservoir_J_per_m2": 0.79, "values_are": "means over the cells", "cells_without_a_result": 0, "barrier_standard_error_eV": 0.07, "barrier_standard_error_is": "from the 0.14 eV by which such a contact's cells usually scatter", "chemical_potentials_against_the_elements_eV": {"In": -0.36, "Al": -1.1, "P": -0.36, "Mo": -0.11, "Ni": -0.04}, "cells": [{"contact_face": "(110)", "contact_strains_percent": [5.0, 0.8], "area_angstrom2": 91.3, "formula": "Al32In28Mo24Ni91P60", "electron_barrier_eV": 1.02, "hole_barrier_eV": 1.21, "interface_energy_J_per_m2": 0.56, "k_mesh": [4, 2, 1], "largest_force_eV_per_angstrom": 0.079, "relaxation_settled": true, "thickest_mixed_layer_angstrom": 1.6, "contact_atoms": 115, "contact_atoms_over_3.6_angstrom_from_the_semiconductors": 67, "structure_from_the_learned_potential": {"lattice_angstrom": [[8.024, 0.0, 0.0], [0.0, 11.384, 0.0], [-0.31, 1.623, 43.873]], "species": ["Ni", "Ni", "Ni", "Ni", "Ni", "Ni", "Mo", "Mo", "Mo", "Mo", "Mo", "Mo", "Ni", "Ni", "Ni", "Ni", "Ni", "Ni", "Ni", "Ni", "Ni", "Ni", "Ni", "Ni", "Ni", "Ni", "Ni", "Ni", "Al", "P", "Al", "P", "P", "Al", "P", "Al", "Ni", "Ni", "In", "In", "P", "In", "P", "In", "P", "P", "P", "P", "P", "P", "Al", "Al", "Al", "Al", "In", "In", "In", "In", "P", "P", "P", "P", "Al", "P", "Al", "P", "Al", "P", "Al", "P", "In", "In", "In", "In", "P", "P", "P", "P", "Al", "P", "Al", "P", "Al", "P", "Al", "P", "In", "In", "In", "In", "P", "P", "P", "P", "Al", "P", "Al", "P", "Al", "P", "Al", "P", "In", "In", "In", "In", "P", "P", "P", "P", "Al", "P", "Al", "P", "Al", "P", "Al", "P", "P", "P", "P", "P", "In", "In", "In", "In", "Al", "Al", "P", "Al", "Al", "P", "P", "P", "In", "P", "P", "P", "P", "In", "In", "In", "Ni", "Al", "P", "Al", "Al", "Al", "P", "P", "P", "Ni", "Ni", "Ni", "Ni", "Ni", "Ni", "Ni", "Ni", "Ni", "Ni", "Ni", "Ni", "Ni", "Ni", "Ni", "Ni", "Ni", "Ni", "Mo", "Mo", "Mo", "Mo", "Mo", "Mo", "Ni", "Ni", "Ni", "Ni", "Ni", "Ni", "Ni", "Ni", "Ni", "Ni", "Ni", "Ni", "Ni", "Ni", "Ni", "Ni", "Ni", "Ni", "Mo", "Mo", "Mo", "Mo", "Mo", "Mo", "Ni", "Ni", "Ni", "Ni", "Ni", "Ni", "Ni", "Ni", "Ni", "Ni", "Ni", "Ni", "Ni", "Ni", "Ni", "Ni", "Ni", "Ni", "Mo", "Mo", "Mo", "Mo", "Mo", "Mo", "Ni", "Ni", "Ni", "Ni", "Ni", "Ni", "Ni", "Ni", "Ni", "Ni", "Ni", "Ni"], "cartesian_positions_angstrom": [[6.544, 3.22, -17.985], [4.642, 11.5, -17.966], [1.163, 10.79, -17.937], [1.979, 3.959, -17.924], [3.79, 7.003, -17.886], [7.281, 7.731, -17.879], [7.842, 5.306, -17.242], [7.116, 0.725, -17.182], [2.554, 1.498, -17.176], [4.332, 4.521, -17.166], [5.164, 9.095, -17.111], [1.678, 8.352, -17.088], [5.047, 2.036, -16.527], [3.083, 10.46, -16.378], [7.612, 9.693, -16.376], [0.466, 2.879, -16.351], [5.656, 6.57, -16.285], [2.18, 5.882, -16.266], [6.364, 4.109, -15.696], [5.472, 11.098, -15.649], [1.02, 11.635, -15.606], [3.616, 7.915, -15.503], [0.005, 7.172, -15.501], [2.776, 3.521, -15.437], [3.444, 1.134, -14.86], [5.974, 8.652, -14.819], [6.967, 1.723, -14.797], [1.492, 9.302, -14.777], [0.502, 4.776, -14.625], [4.865, 2.889, -14.571], [4.011, 5.53, -14.535], [1.366, 2.007, -14.464], [1.872, 7.18, -14.352], [3.948, 10.021, -14.216], [6.318, 6.601, -14.159], [7.315, 10.739, -14.168], [5.939, 4.541, -13.287], [2.089, 5.526, -12.941], [6.572, 2.17, -12.348], [5.992, 8.452, -12.114], [0.034, 4.537, -12.141], [2.118, 2.847, -12.086], [4.027, 4.606, -12.083], [1.921, 8.452, -11.969], [7.985, 10.054, -11.984], [3.951, 9.967, -11.87], [2.009, 1.296, -10.061], [6.021, 6.978, -10.051], [6.034, 1.265, -10.048], [1.979, 6.933, -9.969], [7.995, 5.676, -10.045], [4.025, 5.709, -10.012], [4.004, 11.382, -10.002], [8.034, 11.353, -9.996], [6.029, 8.527, -8.043], [6.018, 2.852, -8.035], [2.005, 2.85, -8.028], [2.016, 8.544, -8.008], [8.019, 4.388, -8.037], [4.013, 4.392, -8.025], [4.027, 10.09, -8.011], [0.012, 10.081, -8.002], [0.0, 0.0, -6.018], [6.018, 6.986, -6.018], [0.0, 5.692, -6.018], [6.018, 1.294, -6.018], [4.012, 0.0, -6.018], [2.006, 6.986, -6.018], [4.012, 5.692, -6.018], [2.006, 1.294, -6.018], [6.018, 8.538, -4.012], [6.018, 2.846, -4.012], [2.006, 8.538, -4.012], [2.006, 2.846, -4.012], [0.0, 10.09, -4.012], [0.0, 4.398, -4.012], [4.012, 10.09, -4.012], [4.012, 4.398, -4.012], [0.0, 0.0, -2.006], [6.018, 6.986, -2.006], [0.0, 5.692, -2.006], [6.018, 1.294, -2.006], [4.012, 0.0, -2.006], [2.006, 6.986, -2.006], [4.012, 5.692, -2.006], [2.006, 1.294, -2.006], [6.018, 8.538, 0.0], [6.018, 2.846, 0.0], [2.006, 8.538, 0.0], [2.006, 2.846, 0.0], [0.0, 10.09, 0.0], [0.0, 4.398, 0.0], [4.012, 10.09, 0.0], [4.012, 4.398, 0.0], [0.0, 0.0, 2.006], [6.018, 6.986, 2.006], [0.0, 5.692, 2.006], [6.018, 1.294, 2.006], [4.012, 0.0, 2.006], [2.006, 6.986, 2.006], [4.012, 5.692, 2.006], [2.006, 1.294, 2.006], [6.018, 8.538, 4.012], [6.018, 2.846, 4.012], [2.006, 8.538, 4.012], [2.006, 2.846, 4.012], [0.0, 10.09, 4.012], [0.0, 4.398, 4.012], [4.012, 10.09, 4.012], [4.012, 4.398, 4.012], [0.0, 0.0, 6.018], [6.018, 6.986, 6.018], [0.0, 5.692, 6.018], [6.018, 1.294, 6.018], [4.012, 0.0, 6.018], [2.006, 6.986, 6.018], [4.012, 5.692, 6.018], [2.006, 1.294, 6.018], [-0.005, 10.056, 7.981], [4.005, 10.03, 7.993], [4.016, 4.43, 8.033], [8.015, 4.418, 8.054], [2.007, 2.878, 7.981], [6.024, 8.515, 8.041], [6.006, 2.854, 8.05], [1.988, 8.494, 8.06], [7.974, 11.414, 9.908], [4.032, 11.345, 9.955], [2.008, 1.206, 9.894], [4.045, 5.728, 10.036], [8.008, 5.635, 10.119], [5.982, 1.295, 10.059], [6.054, 7.002, 10.11], [1.994, 6.955, 10.13], [2.043, 2.876, 11.736], [7.956, 10.164, 11.904], [4.061, 4.383, 11.939], [4.098, 10.147, 12.019], [7.912, 4.182, 12.027], [2.018, 8.552, 12.116], [5.993, 8.385, 12.239], [5.863, 2.562, 12.318], [6.128, 10.879, 13.289], [0.613, 11.106, 13.94], [2.582, 1.781, 13.983], [3.611, 10.986, 14.231], [3.959, 4.59, 14.314], [0.465, 4.272, 14.323], [1.571, 8.07, 14.644], [5.958, 7.424, 14.652], [6.616, 1.015, 14.772], [4.634, 1.977, 14.789], [0.677, 1.798, 14.947], [7.429, 9.25, 14.984], [6.311, 5.235, 15.031], [3.838, 8.695, 15.077], [2.01, 5.889, 15.119], [2.412, 3.355, 15.672], [1.764, 10.014, 15.693], [7.914, 6.996, 15.731], [5.406, 10.755, 15.717], [6.81, 2.97, 15.743], [4.312, 6.436, 15.824], [2.969, 0.877, 16.434], [7.694, 11.419, 16.508], [4.776, 3.945, 16.56], [5.774, 8.421, 16.627], [0.318, 4.683, 16.637], [2.255, 7.701, 16.722], [5.433, 1.471, 17.267], [3.672, 9.828, 17.303], [2.756, 5.248, 17.361], [6.253, 5.952, 17.373], [0.13, 9.031, 17.38], [0.861, 2.234, 17.375], [1.525, 11.113, 18.069], [3.271, 2.79, 18.073], [6.038, 10.413, 18.109], [0.63, 6.614, 18.162], [6.771, 3.53, 18.147], [4.182, 7.342, 18.171], [1.166, 4.178, 18.93], [3.856, 0.406, 18.847], [6.542, 7.974, 18.927], [4.702, 4.833, 18.923], [7.374, 1.047, 18.858], [2.081, 8.676, 18.94], [7.089, 5.486, 19.707], [1.731, 1.68, 19.676], [4.443, 9.304, 19.686], [5.22, 2.402, 19.66], [7.943, 10.019, 19.686], [2.576, 6.221, 19.702], [7.644, 3.012, 20.47], [2.324, 10.634, 20.468], [4.996, 6.826, 20.487], [0.466, 7.581, 20.485], [3.111, 3.76, 20.468], [5.791, 11.367, 20.464], [5.533, 4.37, 21.245], [0.179, 0.588, 21.243], [2.883, 8.189, 21.255], [1.011, 5.113, 21.253], [3.679, 1.311, 21.237], [6.378, 8.915, 21.256], [3.395, 5.754, 22.029], [6.058, 1.953, 22.027], [0.728, 9.558, 22.045], [6.947, 6.429, 22.039], [1.578, 2.615, 22.03], [4.267, 10.211, 22.035], [1.304, 7.073, 22.82], [3.964, 3.26, 22.808], [6.641, 10.849, 22.827], [7.459, 3.986, 22.814], [2.105, 0.196, 22.831], [4.798, 7.796, 22.828], [1.861, 4.604, 23.58], [4.526, 0.796, 23.586], [7.208, 8.404, 23.616], [2.672, 9.148, 23.61], [5.347, 5.355, 23.583], [-0.016, 1.544, 23.599], [7.78, 5.957, 24.346], [2.406, 2.162, 24.371], [5.071, 9.756, 24.399], [3.236, 6.693, 24.381], [5.91, 2.879, 24.372], [0.556, 10.46, 24.409], [5.568, 7.351, 25.179], [0.288, 3.539, 25.158], [2.926, 11.106, 25.179], [1.149, 8.003, 25.185], [3.804, 4.207, 25.129], [6.471, 0.381, 25.166]]}, "structure_relaxed_in_r2scan": {"lattice_angstrom": [[8.024, 0.0, 0.0], [0.0, 11.384, 0.0], [-0.298, 1.647, 43.871]], "species": ["Ni", "Ni", "Ni", "Ni", "Ni", "Ni", "Mo", "Mo", "Mo", "Mo", "Mo", "Mo", "Ni", "Ni", "Ni", "Ni", "Ni", "Ni", "Ni", "Ni", "Ni", "Ni", "Ni", "Ni", "Ni", "Ni", "Ni", "Ni", "Al", "P", "Al", "P", "P", "Al", "P", "Al", "Ni", "Ni", "In", "In", "P", "In", "P", "In", "P", "P", "P", "P", "P", "P", "Al", "Al", "Al", "Al", "In", "In", "In", "In", "P", "P", "P", "P", "Al", "P", "Al", "P", "Al", "P", "Al", "P", "In", "In", "In", "In", "P", "P", "P", "P", "Al", "P", "Al", "P", "Al", "P", "Al", "P", "In", "In", "In", "In", "P", "P", "P", "P", "Al", "P", "Al", "P", "Al", "P", "Al", "P", "In", "In", "In", "In", "P", "P", "P", "P", "Al", "P", "Al", "P", "Al", "P", "Al", "P", "P", "P", "P", "P", "In", "In", "In", "In", "Al", "Al", "P", "Al", "Al", "P", "P", "P", "In", "P", "P", "P", "P", "In", "In", "In", "Ni", "Al", "P", "Al", "Al", "Al", "P", "P", "P", "Ni", "Ni", "Ni", "Ni", "Ni", "Ni", "Ni", "Ni", "Ni", "Ni", "Ni", "Ni", "Ni", "Ni", "Ni", "Ni", "Ni", "Ni", "Mo", "Mo", "Mo", "Mo", "Mo", "Mo", "Ni", "Ni", "Ni", "Ni", "Ni", "Ni", "Ni", "Ni", "Ni", "Ni", "Ni", "Ni", "Ni", "Ni", "Ni", "Ni", "Ni", "Ni", "Mo", "Mo", "Mo", "Mo", "Mo", "Mo", "Ni", "Ni", "Ni", "Ni", "Ni", "Ni", "Ni", "Ni", "Ni", "Ni", "Ni", "Ni", "Ni", "Ni", "Ni", "Ni", "Ni", "Ni", "Mo", "Mo", "Mo", "Mo", "Mo", "Mo", "Ni", "Ni", "Ni", "Ni", "Ni", "Ni", "Ni", "Ni", "Ni", "Ni", "Ni", "Ni"], "cartesian_positions_angstrom": [[6.546, 3.231, -17.987], [4.673, 11.492, -17.969], [1.163, 10.791, -17.942], [1.987, 3.965, -17.928], [3.79, 6.999, -17.901], [7.31, 7.732, -17.895], [7.856, 5.315, -17.241], [7.125, 0.729, -17.186], [2.549, 1.502, -17.2], [4.335, 4.518, -17.17], [5.184, 9.096, -17.124], [1.689, 8.342, -17.113], [5.048, 2.03, -16.528], [3.101, 10.478, -16.397], [7.608, 9.697, -16.372], [0.482, 2.872, -16.371], [5.671, 6.57, -16.31], [2.183, 5.89, -16.26], [6.387, 4.105, -15.702], [5.482, 11.097, -15.634], [1.043, 11.632, -15.619], [3.632, 7.916, -15.516], [0.01, 7.212, -15.49], [2.773, 3.54, -15.457], [3.456, 1.171, -14.87], [5.969, 8.666, -14.8], [7.041, 1.72, -14.792], [1.546, 9.323, -14.825], [0.462, 4.774, -14.634], [4.892, 2.908, -14.576], [4.032, 5.531, -14.567], [1.365, 2.011, -14.474], [1.877, 7.198, -14.372], [3.939, 10.039, -14.216], [6.318, 6.605, -14.18], [7.356, 10.736, -14.166], [5.925, 4.561, -13.292], [2.096, 5.488, -13.029], [6.596, 2.191, -12.356], [5.968, 8.423, -12.11], [0.032, 4.537, -12.135], [2.12, 2.843, -12.096], [4.0, 4.614, -12.08], [1.891, 8.402, -11.978], [7.96, 10.02, -11.968], [3.917, 9.922, -11.874], [1.994, 1.28, -10.076], [6.006, 6.961, -10.042], [6.017, 1.263, -10.07], [1.962, 6.947, -9.937], [7.994, 5.665, -10.028], [3.995, 5.699, -9.995], [3.992, 11.365, -10.016], [8.014, 11.34, -9.991], [6.022, 8.523, -8.046], [6.012, 2.838, -8.048], [2.001, 2.832, -8.042], [2.011, 8.556, -8.0], [8.015, 4.373, -8.023], [4.006, 4.378, -8.01], [4.024, 10.089, -8.006], [-0.0, 10.075, -7.993], [0.0, 0.0, -6.018], [6.018, 6.986, -6.018], [0.0, 5.692, -6.018], [6.018, 1.294, -6.018], [4.012, 0.0, -6.018], [2.006, 6.986, -6.018], [4.012, 5.692, -6.018], [2.006, 1.294, -6.018], [6.018, 8.538, -4.012], [6.018, 2.846, -4.012], [2.006, 8.538, -4.012], [2.006, 2.846, -4.012], [0.0, 10.09, -4.012], [0.0, 4.398, -4.012], [4.012, 10.09, -4.012], [4.012, 4.398, -4.012], [0.0, 0.0, -2.006], [6.018, 6.986, -2.006], [0.0, 5.692, -2.006], [6.018, 1.294, -2.006], [4.012, 0.0, -2.006], [2.006, 6.986, -2.006], [4.012, 5.692, -2.006], [2.006, 1.294, -2.006], [6.018, 8.538, 0.0], [6.018, 2.846, 0.0], [2.006, 8.538, 0.0], [2.006, 2.846, 0.0], [0.0, 10.09, 0.0], [0.0, 4.398, 0.0], [4.012, 10.09, 0.0], [4.012, 4.398, 0.0], [0.0, 0.0, 2.006], [6.018, 6.986, 2.006], [0.0, 5.692, 2.006], [6.018, 1.294, 2.006], [4.012, 0.0, 2.006], [2.006, 6.986, 2.006], [4.012, 5.692, 2.006], [2.006, 1.294, 2.006], [6.018, 8.538, 4.012], [6.018, 2.846, 4.012], [2.006, 8.538, 4.012], [2.006, 2.846, 4.012], [0.0, 10.09, 4.012], [0.0, 4.398, 4.012], [4.012, 10.09, 4.012], [4.012, 4.398, 4.012], [0.0, 0.0, 6.018], [6.018, 6.986, 6.018], [0.0, 5.692, 6.018], [6.018, 1.294, 6.018], [4.012, 0.0, 6.018], [2.006, 6.986, 6.018], [4.012, 5.692, 6.018], [2.006, 1.294, 6.018], [0.004, 10.05, 7.978], [4.013, 10.023, 7.988], [4.023, 4.421, 8.028], [8.027, 4.412, 8.048], [2.015, 2.868, 7.994], [6.033, 8.51, 8.05], [6.017, 2.856, 8.047], [1.998, 8.481, 8.076], [7.986, 11.397, 9.919], [4.051, 11.336, 9.954], [2.023, 1.199, 9.907], [4.064, 5.711, 10.043], [8.032, 5.626, 10.122], [5.998, 1.293, 10.041], [6.072, 6.991, 10.109], [2.019, 6.951, 10.149], [2.074, 2.878, 11.74], [7.984, 10.144, 11.915], [4.101, 4.365, 11.96], [4.138, 10.148, 12.026], [7.94, 4.17, 12.026], [2.054, 8.569, 12.128], [6.034, 8.342, 12.256], [5.904, 2.535, 12.312], [6.141, 10.786, 13.26], [0.595, 11.104, 13.961], [2.562, 1.75, 13.984], [3.605, 10.98, 14.232], [3.938, 4.598, 14.334], [0.437, 4.271, 14.335], [1.516, 8.083, 14.654], [5.954, 7.393, 14.671], [6.562, 1.04, 14.679], [4.597, 2.01, 14.817], [0.662, 1.797, 14.952], [7.439, 9.224, 14.965], [6.278, 5.19, 15.046], [3.817, 8.71, 15.108], [1.987, 5.884, 15.108], [2.396, 3.343, 15.685], [1.748, 10.02, 15.714], [7.885, 6.974, 15.766], [5.41, 10.762, 15.706], [6.814, 2.933, 15.778], [4.298, 6.432, 15.835], [2.953, 0.868, 16.428], [7.674, 11.462, 16.491], [4.78, 3.927, 16.578], [5.775, 8.439, 16.625], [0.321, 4.678, 16.644], [2.242, 7.704, 16.716], [5.425, 1.459, 17.274], [3.674, 9.838, 17.304], [2.749, 5.238, 17.36], [6.246, 5.961, 17.38], [0.113, 9.033, 17.368], [0.853, 2.235, 17.379], [1.512, 11.103, 18.066], [3.25, 2.789, 18.079], [6.025, 10.424, 18.113], [0.623, 6.618, 18.171], [6.77, 3.52, 18.166], [4.173, 7.333, 18.172], [1.146, 4.18, 18.935], [3.841, 0.408, 18.849], [6.53, 7.977, 18.927], [4.683, 4.833, 18.924], [7.366, 1.053, 18.86], [2.072, 8.669, 18.927], [7.081, 5.492, 19.701], [1.73, 1.678, 19.677], [4.438, 9.314, 19.675], [5.215, 2.396, 19.656], [7.949, 10.02, 19.676], [2.572, 6.219, 19.692], [7.652, 3.009, 20.477], [2.325, 10.628, 20.464], [4.995, 6.818, 20.481], [0.46, 7.601, 20.473], [3.1, 3.767, 20.462], [5.783, 11.38, 20.458], [5.529, 4.37, 21.242], [0.172, 0.589, 21.245], [2.876, 8.193, 21.249], [1.008, 5.11, 21.253], [3.678, 1.307, 21.242], [6.375, 8.917, 21.253], [3.398, 5.752, 22.019], [6.066, 1.951, 22.029], [0.733, 9.566, 22.041], [6.949, 6.444, 22.032], [1.585, 2.624, 22.028], [4.268, 10.228, 22.027], [1.311, 7.086, 22.809], [3.977, 3.273, 22.802], [6.647, 10.866, 22.82], [7.475, 3.999, 22.808], [2.126, 0.204, 22.822], [4.815, 7.809, 22.811], [1.876, 4.612, 23.579], [4.546, 0.797, 23.594], [7.221, 8.41, 23.608], [2.681, 9.168, 23.598], [5.359, 5.375, 23.574], [-0.017, 1.562, 23.591], [7.785, 5.979, 24.347], [2.422, 2.176, 24.372], [5.074, 9.768, 24.396], [3.254, 6.697, 24.371], [5.928, 2.892, 24.372], [0.57, 10.472, 24.403], [5.602, 7.355, 25.167], [0.305, 3.546, 25.146], [2.943, 11.126, 25.171], [1.172, 8.022, 25.171], [3.818, 4.236, 25.122], [6.499, 0.401, 25.164]]}}, {"contact_face": "(010)", "contact_strains_percent": [3.7, -1.2], "area_angstrom2": 114.2, "formula": "Al35In35Mo30Ni103P70", "electron_barrier_eV": 1.07, "hole_barrier_eV": 1.16, "interface_energy_J_per_m2": 0.73, "k_mesh": [4, 2, 1], "largest_force_eV_per_angstrom": 0.092, "relaxation_settled": true, "thickest_mixed_layer_angstrom": 1.6, "contact_atoms": 133, "contact_atoms_over_3.6_angstrom_from_the_semiconductors": 76, "structure_from_the_learned_potential": {"lattice_angstrom": [[-8.024, 5.692, 0.0], [-4.012, -11.384, 0.0], [-1.977, 0.051, 41.134]], "species": ["Ni", "Ni", "Ni", "Ni", "Ni", "Ni", "Ni", "Ni", "Ni", "Ni", "Ni", "Ni", "Ni", "Ni", "Mo", "Mo", "Mo", "Ni", "Mo", "Mo", "Mo", "Ni", "Ni", "Ni", "P", "P", "Ni", "Ni", "Ni", "Ni", "Ni", "Ni", "Ni", "Ni", "Ni", "Ni", "P", "Ni", "P", "P", "Al", "Ni", "Ni", "Ni", "Al", "Al", "Al", "Al", "In", "P", "In", "In", "P", "In", "P", "P", "P", "In", "P", "P", "Al", "Al", "P", "P", "P", "Al", "Al", "Al", "In", "In", "In", "In", "P", "In", "P", "P", "P", "P", "Al", "P", "Al", "P", "Al", "P", "Al", "P", "Al", "P", "In", "In", "In", "In", "In", "P", "P", "P", "P", "P", "Al", "P", "Al", "P", "Al", "P", "Al", "P", "Al", "P", "In", "In", "In", "In", "In", "P", "P", "P", "P", "P", "Al", "P", "Al", "P", "Al", "P", "Al", "P", "Al", "P", "In", "In", "In", "In", "In", "P", "P", "P", "P", "P", "Al", "P", "Al", "P", "Al", "P", "Al", "P", "Al", "P", "P", "P", "P", "P", "P", "In", "In", "In", "In", "In", "Al", "P", "Al", "Al", "P", "P", "Al", "P", "Al", "P", "P", "P", "In", "In", "In", "P", "Ni", "P", "P", "In", "In", "Ni", "Ni", "Ni", "Ni", "Ni", "Ni", "Ni", "Ni", "Ni", "Ni", "Ni", "Mo", "Ni", "Mo", "Ni", "Ni", "Mo", "Ni", "Ni", "Mo", "Mo", "Mo", "Ni", "Ni", "Ni", "Ni", "Ni", "Ni", "Ni", "Ni", "Ni", "Ni", "Ni", "Ni", "Ni", "Ni", "Ni", "Ni", "Ni", "Ni", "Mo", "Mo", "Mo", "Mo", "Mo", "Mo", "Ni", "Ni", "Ni", "Ni", "Ni", "Ni", "Ni", "Ni", "Ni", "Ni", "Ni", "Ni", "Mo", "Mo", "Mo", "Mo", "Mo", "Mo", "Ni", "Ni", "Ni", "Ni", "Ni", "Ni", "Ni", "Ni", "Ni", "Ni", "Ni", "Ni", "Ni", "Ni", "Ni", "Ni", "Ni", "Ni", "Ni", "Ni", "Ni", "Ni", "Ni", "Ni", "Mo", "Mo", "Mo", "Mo", "Mo", "Mo"], "cartesian_positions_angstrom": [[-7.944, 0.199, -17.773], [-9.938, -5.494, -17.78], [-3.932, 2.067, -17.84], [-4.195, -9.894, -17.81], [-1.917, -1.701, -17.792], [-4.188, -0.398, -17.804], [-3.883, -7.384, -17.734], [-8.193, -2.289, -17.715], [-6.178, -6.041, -17.755], [-6.206, 3.428, -17.762], [-5.932, -3.586, -17.676], [-2.147, -4.196, -17.676], [-5.892, -8.313, -16.729], [-5.922, 1.188, -16.565], [-8.19, 2.52, -16.538], [-4.143, -5.044, -16.546], [-6.122, -1.325, -16.513], [-7.973, 4.987, -16.544], [-10.208, -3.28, -16.523], [-8.152, -7.063, -16.516], [-2.215, 0.515, -16.552], [-3.889, -2.51, -16.499], [-7.914, -4.538, -16.353], [-9.972, -0.721, -16.292], [-4.133, 1.962, -15.593], [-4.29, -7.415, -15.502], [-7.764, 0.094, -15.382], [-10.054, -5.562, -15.369], [-8.207, -2.272, -15.27], [-4.296, -9.786, -15.298], [-1.928, -1.601, -15.282], [-6.104, -6.082, -15.246], [-5.91, -3.439, -15.144], [-6.1, 3.346, -15.187], [-1.733, -4.168, -14.726], [-6.546, -8.5, -14.523], [-3.772, -3.58, -14.543], [-4.243, -1.507, -14.283], [-9.209, -3.929, -14.242], [-7.54, 1.888, -14.258], [-7.92, 5.004, -14.164], [-10.784, -2.384, -14.088], [-5.526, 0.913, -14.065], [-3.702, -5.748, -13.995], [-8.244, -6.308, -14.01], [-2.659, 0.502, -13.943], [-9.274, -0.576, -13.673], [-6.532, -1.373, -13.683], [-5.965, -4.743, -12.891], [-4.405, -0.258, -12.5], [-1.692, -3.149, -12.382], [-5.83, -8.698, -12.134], [-3.86, -7.038, -12.141], [-6.0, 2.726, -12.08], [-8.028, 4.394, -11.892], [-7.947, -1.27, -11.797], [-7.968, -7.167, -11.851], [-9.808, -2.982, -11.778], [-5.97, -4.509, -10.248], [-2.034, -4.356, -10.116], [-4.09, 0.128, -10.107], [-3.944, -5.774, -10.089], [-1.993, 1.299, -10.025], [-6.081, 1.378, -9.933], [-10.0, -4.541, -9.894], [-8.033, 0.068, -9.908], [-8.064, 5.662, -9.932], [-7.958, -5.783, -9.949], [-5.995, -2.895, -8.152], [-2.057, -2.849, -8.061], [-5.98, -8.543, -8.015], [-10.016, -2.837, -7.986], [-4.036, -1.268, -8.127], [-6.02, 2.905, -7.957], [-3.983, -6.982, -8.034], [-8.004, -1.322, -7.992], [-8.061, 4.373, -7.964], [-7.984, -7.015, -7.952], [-8.024, -5.692, -6.018], [-6.018, 1.294, -6.018], [-8.024, 0.0, -6.018], [-10.03, -4.398, -6.018], [-4.012, -5.692, -6.018], [-2.006, 1.294, -6.018], [-4.012, 0.0, -6.018], [-6.018, -4.398, -6.018], [-12.035, -5.692, -6.018], [-2.006, -4.398, -6.018], [-6.018, 2.846, -4.012], [-10.03, -2.846, -4.012], [-6.018, -8.538, -4.012], [-6.018, -2.846, -4.012], [-2.006, -2.846, -4.012], [-8.024, -6.986, -4.012], [-8.024, -1.294, -4.012], [-4.012, -6.986, -4.012], [-4.012, -1.294, -4.012], [-8.024, 4.398, -4.012], [-8.024, -5.692, -2.006], [-6.018, 1.294, -2.006], [-8.024, 0.0, -2.006], [-10.03, -4.398, -2.006], [-4.012, -5.692, -2.006], [-2.006, 1.294, -2.006], [-4.012, 0.0, -2.006], [-6.018, -4.398, -2.006], [-12.035, -5.692, -2.006], [-2.006, -4.398, -2.006], [-6.018, 2.846, 0.0], [-10.03, -2.846, 0.0], [-6.018, -8.538, 0.0], [-6.018, -2.846, 0.0], [-2.006, -2.846, 0.0], [-8.024, -6.986, 0.0], [-8.024, -1.294, 0.0], [-4.012, -6.986, 0.0], [-4.012, -1.294, 0.0], [-8.024, 4.398, 0.0], [-8.024, -5.692, 2.006], [-6.018, 1.294, 2.006], [-8.024, 0.0, 2.006], [-10.03, -4.398, 2.006], [-4.012, -5.692, 2.006], [-2.006, 1.294, 2.006], [-4.012, 0.0, 2.006], [-6.018, -4.398, 2.006], [-12.035, -5.692, 2.006], [-2.006, -4.398, 2.006], [-6.018, 2.846, 4.012], [-10.03, -2.846, 4.012], [-6.018, -8.538, 4.012], [-6.018, -2.846, 4.012], [-2.006, -2.846, 4.012], [-8.024, -6.986, 4.012], [-8.024, -1.294, 4.012], [-4.012, -6.986, 4.012], [-4.012, -1.294, 4.012], [-8.024, 4.398, 4.012], [-8.024, -5.692, 6.018], [-6.018, 1.294, 6.018], [-8.024, 0.0, 6.018], [-10.03, -4.398, 6.018], [-4.012, -5.692, 6.018], [-2.006, 1.294, 6.018], [-4.012, 0.0, 6.018], [-6.018, -4.398, 6.018], [-12.035, -5.692, 6.018], [-2.006, -4.398, 6.018], [-8.066, 4.308, 7.893], [-8.019, -7.06, 7.956], [-4.038, -1.264, 8.067], [-4.003, -6.965, 8.076], [-8.0, -1.265, 8.078], [-10.006, -2.784, 7.997], [-2.071, -2.851, 7.999], [-6.022, -2.836, 8.027], [-5.986, -8.53, 8.035], [-6.046, 2.81, 8.077], [-8.104, 5.695, 9.752], [-9.999, -4.576, 9.787], [-7.958, -5.837, 9.969], [-4.053, 0.197, 9.972], [-1.994, -4.422, 9.97], [-6.001, -4.43, 9.994], [-3.985, -5.723, 10.152], [-1.997, 1.36, 10.076], [-8.015, -0.027, 10.146], [-6.094, 1.389, 10.187], [-8.082, 4.618, 11.828], [-7.707, -7.108, 12.019], [-2.042, -3.072, 12.052], [-10.071, -4.164, 12.202], [-5.844, -3.248, 12.21], [-4.198, -0.333, 12.325], [-9.941, -6.917, 12.388], [-8.254, -1.141, 12.396], [-3.838, -6.461, 12.513], [-2.056, 1.657, 12.726], [-5.982, 1.962, 12.824], [-5.866, -7.099, 13.364], [-6.186, -0.615, 13.365], [-9.793, 0.284, 13.479], [-10.233, -2.03, 13.479], [-3.988, -4.398, 13.541], [-7.999, -3.254, 13.543], [-11.9, -5.445, 13.548], [-8.061, 3.43, 13.591], [-8.112, -5.743, 13.599], [-3.87, -1.98, 13.588], [-7.91, -8.228, 14.445], [-4.119, 0.506, 14.601], [-1.873, -0.725, 14.644], [-4.15, -8.844, 14.656], [-7.858, 1.216, 14.674], [-9.918, -4.385, 14.76], [-6.159, -5.003, 14.782], [-3.899, -6.376, 14.805], [-5.888, -2.601, 14.794], [-6.095, 4.489, 14.808], [-8.169, -1.214, 14.85], [-2.067, -3.239, 14.83], [-5.841, 2.163, 15.827], [-2.169, 1.548, 15.827], [-6.123, -0.328, 15.928], [-5.914, -7.341, 15.902], [-11.918, -5.413, 15.951], [-10.196, -2.22, 15.99], [-9.913, 0.248, 16.005], [-7.917, -3.523, 16.004], [-4.138, -4.126, 16.02], [-8.123, 3.461, 15.995], [-3.875, -1.655, 15.986], [-8.154, -6.003, 16.015], [-8.164, -1.314, 17.257], [-6.152, 4.369, 17.216], [-6.16, -5.12, 17.207], [-2.135, -3.208, 17.236], [-4.152, 0.585, 17.149], [-4.189, -8.911, 17.136], [-9.933, -4.488, 17.211], [-7.883, 1.203, 17.142], [-7.904, -8.308, 17.047], [-3.923, -6.405, 17.231], [-5.904, -2.601, 17.211], [-1.895, -0.681, 17.128], [-10.176, -2.236, 18.45], [-8.155, 3.462, 18.438], [-8.162, -6.032, 18.44], [-4.146, -4.13, 18.47], [-6.149, -0.333, 18.416], [-2.156, 1.561, 18.363], [-7.905, -3.546, 18.477], [-5.889, 2.146, 18.364], [-5.906, -7.342, 18.414], [-9.904, 0.253, 18.452], [-3.881, -1.642, 18.436], [-11.915, -5.436, 18.431], [-8.155, -1.284, 19.706], [-6.14, 4.418, 19.677], [-6.142, -5.074, 19.681], [-2.128, -3.172, 19.69], [-4.133, 0.619, 19.628], [-4.14, -8.87, 19.64], [-9.905, -4.458, 19.705], [-7.89, 1.231, 19.633], [-7.895, -8.255, 19.581], [-3.886, -6.361, 19.712], [-5.891, -2.565, 19.684], [-1.872, -0.66, 19.642], [-7.913, -3.55, 20.947], [-5.896, 2.144, 20.838], [-5.883, -7.342, 20.899], [-9.917, 0.242, 20.9], [-3.894, -1.649, 20.883], [-11.906, -5.436, 20.896], [-10.183, -2.246, 20.936], [-8.161, 3.455, 20.911], [-8.164, -6.024, 20.906], [-4.155, -4.141, 20.95], [-6.165, -0.341, 20.886], [-2.135, 1.561, 20.858], [-8.188, -1.333, 22.172], [-6.154, 4.367, 22.141], [-6.157, -5.129, 22.144], [-2.157, -3.224, 22.14], [-4.156, 0.579, 22.093], [-4.159, -8.907, 22.137], [-9.926, -4.499, 22.23], [-7.94, 1.183, 22.103], [-7.913, -8.294, 22.029], [-3.892, -6.398, 22.23], [-5.915, -2.617, 22.163], [-1.9, -0.704, 22.122]]}, "structure_relaxed_in_r2scan": {"lattice_angstrom": [[-8.024, 5.692, 0.0], [-4.012, -11.384, 0.0], [-2.013, 0.062, 41.123]], "species": ["Ni", "Ni", "Ni", "Ni", "Ni", "Ni", "Ni", "Ni", "Ni", "Ni", "Ni", "Ni", "Ni", "Ni", "Mo", "Mo", "Mo", "Ni", "Mo", "Mo", "Mo", "Ni", "Ni", "Ni", "P", "P", "Ni", "Ni", "Ni", "Ni", "Ni", "Ni", "Ni", "Ni", "Ni", "Ni", "P", "Ni", "P", "P", "Al", "Ni", "Ni", "Ni", "Al", "Al", "Al", "Al", "In", "P", "In", "In", "P", "In", "P", "P", "P", "In", "P", "P", "Al", "Al", "P", "P", "P", "Al", "Al", "Al", "In", "In", "In", "In", "P", "In", "P", "P", "P", "P", "Al", "P", "Al", "P", "Al", "P", "Al", "P", "Al", "P", "In", "In", "In", "In", "In", "P", "P", "P", "P", "P", "Al", "P", "Al", "P", "Al", "P", "Al", "P", "Al", "P", "In", "In", "In", "In", "In", "P", "P", "P", "P", "P", "Al", "P", "Al", "P", "Al", "P", "Al", "P", "Al", "P", "In", "In", "In", "In", "In", "P", "P", "P", "P", "P", "Al", "P", "Al", "P", "Al", "P", "Al", "P", "Al", "P", "P", "P", "P", "P", "P", "In", "In", "In", "In", "In", "Al", "P", "Al", "Al", "P", "P", "Al", "P", "Al", "P", "P", "P", "In", "In", "In", "P", "Ni", "P", "P", "In", "In", "Ni", "Ni", "Ni", "Ni", "Ni", "Ni", "Ni", "Ni", "Ni", "Ni", "Ni", "Mo", "Ni", "Mo", "Ni", "Ni", "Mo", "Ni", "Ni", "Mo", "Mo", "Mo", "Ni", "Ni", "Ni", "Ni", "Ni", "Ni", "Ni", "Ni", "Ni", "Ni", "Ni", "Ni", "Ni", "Ni", "Ni", "Ni", "Ni", "Ni", "Mo", "Mo", "Mo", "Mo", "Mo", "Mo", "Ni", "Ni", "Ni", "Ni", "Ni", "Ni", "Ni", "Ni", "Ni", "Ni", "Ni", "Ni", "Mo", "Mo", "Mo", "Mo", "Mo", "Mo", "Ni", "Ni", "Ni", "Ni", "Ni", "Ni", "Ni", "Ni", "Ni", "Ni", "Ni", "Ni", "Ni", "Ni", "Ni", "Ni", "Ni", "Ni", "Ni", "Ni", "Ni", "Ni", "Ni", "Ni", "Mo", "Mo", "Mo", "Mo", "Mo", "Mo"], "cartesian_positions_angstrom": [[-7.892, 0.205, -17.776], [-9.891, -5.501, -17.79], [-3.872, 2.064, -17.776], [-4.163, -9.912, -17.818], [-1.886, -1.693, -17.756], [-4.147, -0.42, -17.781], [-3.829, -7.402, -17.762], [-8.165, -2.293, -17.72], [-6.158, -6.034, -17.77], [-6.176, 3.425, -17.744], [-5.9, -3.588, -17.666], [-2.115, -4.21, -17.684], [-5.838, -8.275, -16.744], [-5.864, 1.173, -16.573], [-8.158, 2.503, -16.53], [-4.122, -5.073, -16.553], [-6.08, -1.333, -16.531], [-7.955, 4.989, -16.558], [-10.158, -3.286, -16.511], [-8.111, -7.087, -16.501], [-2.184, 0.536, -16.533], [-3.853, -2.523, -16.418], [-7.878, -4.548, -16.353], [-9.913, -0.733, -16.355], [-4.16, 1.988, -15.482], [-4.175, -7.453, -15.528], [-7.71, 0.107, -15.384], [-10.004, -5.604, -15.379], [-8.178, -2.27, -15.262], [-4.213, -9.823, -15.319], [-1.883, -1.561, -15.247], [-6.076, -6.16, -15.244], [-5.891, -3.432, -15.142], [-6.096, 3.32, -15.179], [-1.774, -4.229, -14.866], [-6.371, -8.696, -14.566], [-3.83, -3.759, -14.512], [-3.995, -1.754, -13.901], [-9.16, -3.967, -14.251], [-7.652, 1.922, -14.218], [-7.864, 4.98, -14.175], [-10.747, -2.448, -14.034], [-5.615, 0.979, -14.029], [-3.693, -5.854, -13.975], [-8.214, -6.343, -13.991], [-2.68, 0.416, -13.908], [-9.25, -0.582, -13.71], [-6.444, -1.374, -13.688], [-5.968, -4.755, -12.888], [-4.486, -0.206, -12.457], [-1.991, -2.835, -12.467], [-5.932, -8.689, -12.112], [-3.862, -7.12, -12.141], [-6.08, 2.705, -12.036], [-8.039, 4.414, -11.895], [-7.944, -1.282, -11.833], [-8.044, -7.176, -11.812], [-9.758, -3.028, -11.765], [-5.978, -4.515, -10.256], [-2.06, -4.302, -10.233], [-4.12, 0.141, -10.066], [-3.931, -5.775, -10.117], [-2.022, 1.295, -10.008], [-6.121, 1.371, -9.894], [-10.008, -4.542, -9.86], [-8.088, 0.088, -9.952], [-8.078, 5.68, -9.93], [-7.968, -5.784, -9.929], [-6.018, -2.889, -8.162], [-2.072, -2.879, -8.102], [-5.983, -8.541, -8.014], [-10.025, -2.825, -7.982], [-4.048, -1.28, -8.106], [-6.049, 2.919, -7.947], [-3.992, -6.972, -8.042], [-8.027, -1.299, -8.013], [-8.092, 4.375, -7.966], [-7.996, -7.027, -7.94], [-8.024, -5.692, -6.018], [-6.018, 1.294, -6.018], [-8.024, 0.0, -6.018], [-10.03, -4.398, -6.018], [-4.012, -5.692, -6.018], [-2.006, 1.294, -6.018], [-4.012, 0.0, -6.018], [-6.018, -4.398, -6.018], [-12.035, -5.692, -6.018], [-2.006, -4.398, -6.018], [-6.018, 2.846, -4.012], [-10.03, -2.846, -4.012], [-6.018, -8.538, -4.012], [-6.018, -2.846, -4.012], [-2.006, -2.846, -4.012], [-8.024, -6.986, -4.012], [-8.024, -1.294, -4.012], [-4.012, -6.986, -4.012], [-4.012, -1.294, -4.012], [-8.024, 4.398, -4.012], [-8.024, -5.692, -2.006], [-6.018, 1.294, -2.006], [-8.024, 0.0, -2.006], [-10.03, -4.398, -2.006], [-4.012, -5.692, -2.006], [-2.006, 1.294, -2.006], [-4.012, 0.0, -2.006], [-6.018, -4.398, -2.006], [-12.035, -5.692, -2.006], [-2.006, -4.398, -2.006], [-6.018, 2.846, 0.0], [-10.03, -2.846, 0.0], [-6.018, -8.538, 0.0], [-6.018, -2.846, 0.0], [-2.006, -2.846, 0.0], [-8.024, -6.986, 0.0], [-8.024, -1.294, 0.0], [-4.012, -6.986, 0.0], [-4.012, -1.294, 0.0], [-8.024, 4.398, 0.0], [-8.024, -5.692, 2.006], [-6.018, 1.294, 2.006], [-8.024, 0.0, 2.006], [-10.03, -4.398, 2.006], [-4.012, -5.692, 2.006], [-2.006, 1.294, 2.006], [-4.012, 0.0, 2.006], [-6.018, -4.398, 2.006], [-12.035, -5.692, 2.006], [-2.006, -4.398, 2.006], [-6.018, 2.846, 4.012], [-10.03, -2.846, 4.012], [-6.018, -8.538, 4.012], [-6.018, -2.846, 4.012], [-2.006, -2.846, 4.012], [-8.024, -6.986, 4.012], [-8.024, -1.294, 4.012], [-4.012, -6.986, 4.012], [-4.012, -1.294, 4.012], [-8.024, 4.398, 4.012], [-8.024, -5.692, 6.018], [-6.018, 1.294, 6.018], [-8.024, 0.0, 6.018], [-10.03, -4.398, 6.018], [-4.012, -5.692, 6.018], [-2.006, 1.294, 6.018], [-4.012, 0.0, 6.018], [-6.018, -4.398, 6.018], [-12.035, -5.692, 6.018], [-2.006, -4.398, 6.018], [-8.057, 4.298, 7.892], [-8.022, -7.055, 7.966], [-4.035, -1.276, 8.061], [-4.005, -6.965, 8.076], [-8.004, -1.274, 8.069], [-10.013, -2.791, 8.001], [-2.064, -2.86, 8.006], [-6.022, -2.843, 8.024], [-5.989, -8.53, 8.038], [-6.036, 2.796, 8.089], [-8.087, 5.688, 9.746], [-10.008, -4.571, 9.798], [-7.97, -5.822, 9.978], [-4.046, 0.176, 9.967], [-1.993, -4.439, 9.975], [-6.008, -4.434, 9.996], [-3.993, -5.72, 10.152], [-1.992, 1.341, 10.072], [-8.014, -0.049, 10.143], [-6.09, 1.364, 10.192], [-8.098, 4.607, 11.834], [-7.722, -7.096, 12.042], [-2.051, -3.084, 12.065], [-10.136, -4.145, 12.22], [-5.849, -3.308, 12.24], [-4.212, -0.315, 12.332], [-9.954, -6.902, 12.4], [-8.258, -1.147, 12.399], [-3.848, -6.473, 12.517], [-2.043, 1.704, 12.69], [-6.008, 1.973, 12.833], [-5.868, -7.075, 13.363], [-6.185, -0.573, 13.4], [-9.761, 0.302, 13.495], [-10.229, -2.001, 13.467], [-3.962, -4.384, 13.535], [-8.026, -3.225, 13.513], [-11.933, -5.457, 13.556], [-8.059, 3.444, 13.603], [-8.131, -5.708, 13.603], [-3.889, -1.96, 13.598], [-7.914, -8.208, 14.45], [-4.126, 0.516, 14.612], [-1.882, -0.715, 14.655], [-4.157, -8.822, 14.626], [-7.856, 1.238, 14.695], [-9.935, -4.373, 14.768], [-6.146, -4.992, 14.79], [-3.907, -6.352, 14.807], [-5.909, -2.588, 14.809], [-6.095, 4.495, 14.82], [-8.163, -1.212, 14.855], [-2.069, -3.221, 14.844], [-5.85, 2.184, 15.844], [-2.174, 1.561, 15.829], [-6.12, -0.313, 15.933], [-5.904, -7.332, 15.91], [-11.918, -5.393, 15.953], [-10.198, -2.218, 15.989], [-9.905, 0.263, 15.995], [-7.913, -3.525, 16.001], [-4.142, -4.119, 16.026], [-8.139, 3.478, 16.015], [-3.887, -1.641, 15.996], [-8.16, -5.996, 16.015], [-8.176, -1.325, 17.261], [-6.174, 4.373, 17.221], [-6.169, -5.122, 17.222], [-2.147, -3.208, 17.248], [-4.168, 0.602, 17.151], [-4.177, -8.908, 17.153], [-9.934, -4.469, 17.203], [-7.886, 1.21, 17.141], [-7.898, -8.288, 17.039], [-3.921, -6.4, 17.214], [-5.912, -2.59, 17.215], [-1.9, -0.675, 17.124], [-10.184, -2.232, 18.444], [-8.173, 3.47, 18.446], [-8.178, -6.03, 18.428], [-4.16, -4.122, 18.466], [-6.159, -0.326, 18.424], [-2.159, 1.565, 18.342], [-7.887, -3.54, 18.49], [-5.871, 2.163, 18.38], [-5.891, -7.331, 18.423], [-9.889, 0.264, 18.455], [-3.864, -1.632, 18.448], [-11.899, -5.425, 18.437], [-8.142, -1.278, 19.707], [-6.131, 4.415, 19.673], [-6.134, -5.072, 19.677], [-2.125, -3.167, 19.698], [-4.126, 0.62, 19.63], [-4.13, -8.87, 19.64], [-9.878, -4.447, 19.7], [-7.87, 1.252, 19.636], [-7.867, -8.253, 19.573], [-3.856, -6.336, 19.697], [-5.87, -2.553, 19.696], [-1.848, -0.64, 19.636], [-7.887, -3.541, 20.937], [-5.881, 2.148, 20.837], [-5.868, -7.335, 20.864], [-9.896, 0.254, 20.883], [-3.879, -1.638, 20.88], [-11.887, -5.43, 20.875], [-10.192, -2.244, 20.93], [-8.168, 3.46, 20.92], [-8.175, -6.023, 20.896], [-4.171, -4.128, 20.953], [-6.17, -0.342, 20.901], [-2.144, 1.563, 20.853], [-8.195, -1.342, 22.152], [-6.156, 4.352, 22.13], [-6.16, -5.164, 22.121], [-2.163, -3.221, 22.128], [-4.156, 0.582, 22.093], [-4.177, -8.906, 22.119], [-9.93, -4.491, 22.227], [-7.925, 1.195, 22.111], [-7.905, -8.278, 22.014], [-3.875, -6.392, 22.196], [-5.912, -2.616, 22.202], [-1.903, -0.697, 22.113]]}}, {"contact_face": "(111)", "contact_strains_percent": [3.4, -6.8], "area_angstrom2": 68.5, "formula": "Al18In18Mo15Ni55P39", "electron_barrier_eV": 1.01, "hole_barrier_eV": 1.22, "interface_energy_J_per_m2": 0.66, "rough_electron_barriers_at_the_semiconductors_upper_and_lower_faces_from_the_field_in_its_middle_eV": [0.93, 1.1], "depth_of_the_deepest_atom_whose_bonding_differs_from_the_bulks_angstrom": 3.8, "k_mesh": [6, 2, 1], "largest_force_eV_per_angstrom": 0.119, "relaxation_settled": true, "thickest_mixed_layer_angstrom": 1.9, "contact_atoms": 70, "contact_atoms_over_3.6_angstrom_from_the_semiconductors": 31, "structure_from_the_learned_potential": {"lattice_angstrom": [[0.0, 5.692, 0.0], [-12.035, 0.0, 0.0], [1.884, -0.392, 35.702]], "species": ["Ni", "Ni", "Ni", "Ni", "Mo", "Mo", "Ni", "Ni", "P", "Ni", "Ni", "Mo", "Ni", "Ni", "Ni", "Ni", "Ni", "P", "Ni", "P", "P", "In", "P", "Al", "Al", "P", "Al", "In", "In", "In", "P", "P", "P", "Al", "P", "Al", "P", "Al", "P", "In", "In", "In", "P", "P", "P", "Al", "P", "Al", "P", "Al", "P", "In", "In", "In", "P", "P", "P", "Al", "P", "Al", "P", "Al", "P", "In", "In", "In", "P", "P", "P", "Al", "P", "Al", "P", "Al", "P", "P", "P", "P", "In", "In", "In", "P", "Al", "Al", "Al", "P", "P", "P", "In", "Ni", "P", "Ni", "Ni", "In", "Ni", "Ni", "Ni", "P", "Ni", "Ni", "Ni", "Mo", "Mo", "Ni", "Ni", "Ni", "Ni", "Mo", "Mo", "Ni", "Ni", "Ni", "Ni", "Ni", "Ni", "Ni", "Ni", "Mo", "Mo", "Ni", "Ni", "Ni", "Ni", "Mo", "Mo", "Ni", "Ni", "Ni", "Ni", "Ni", "Ni", "Ni", "Ni", "Mo", "Mo", "Ni", "Ni", "Ni", "Ni", "Mo", "Mo", "Ni", "Ni", "Ni", "Ni"], "cartesian_positions_angstrom": [[-4.844, 5.598, -14.391], [-10.874, 2.716, -14.277], [-9.217, 4.562, -14.085], [-3.247, 1.809, -13.855], [-8.966, 1.261, -13.686], [-2.955, 4.333, -13.431], [-7.312, 3.178, -13.553], [-1.126, 0.44, -13.264], [-5.632, 1.688, -13.336], [-1.038, 2.81, -12.997], [-6.896, 5.53, -13.066], [-11.315, 4.638, -12.806], [-5.166, 3.572, -12.14], [-9.412, 3.087, -11.988], [-4.429, 0.529, -11.903], [-11.047, 1.213, -11.839], [-9.035, 5.459, -11.712], [-2.319, 5.534, -11.449], [-7.312, 1.798, -11.492], [-7.346, 4.007, -11.48], [-11.911, 3.068, -11.165], [-2.823, 2.522, -11.038], [-9.376, 1.528, -10.411], [-0.134, 5.328, -10.288], [-4.671, 4.812, -10.097], [-5.73, 1.252, -9.988], [-7.638, 5.602, -9.727], [-1.972, 2.687, -8.253], [-10.044, 2.793, -8.138], [-5.892, 2.82, -7.959], [-0.007, 4.427, -8.051], [-3.9, 4.364, -7.948], [-7.987, 4.274, -7.86], [-8.024, 0.0, -6.018], [-10.03, 1.294, -6.018], [-4.012, 0.0, -6.018], [-6.018, 1.294, -6.018], [-12.035, 0.0, -6.018], [-2.006, 1.294, -6.018], [-10.03, 2.846, -4.012], [-6.018, 2.846, -4.012], [-2.006, 2.846, -4.012], [-8.024, 4.398, -4.012], [-4.012, 4.398, -4.012], [-12.035, 4.398, -4.012], [-8.024, 0.0, -2.006], [-10.03, 1.294, -2.006], [-4.012, 0.0, -2.006], [-6.018, 1.294, -2.006], [-12.035, 0.0, -2.006], [-2.006, 1.294, -2.006], [-10.03, 2.846, 0.0], [-6.018, 2.846, 0.0], [-2.006, 2.846, 0.0], [-8.024, 4.398, 0.0], [-4.012, 4.398, 0.0], [-12.035, 4.398, 0.0], [-8.024, 0.0, 2.006], [-10.03, 1.294, 2.006], [-4.012, 0.0, 2.006], [-6.018, 1.294, 2.006], [-12.035, 0.0, 2.006], [-2.006, 1.294, 2.006], [-10.03, 2.846, 4.012], [-6.018, 2.846, 4.012], [-2.006, 2.846, 4.012], [-8.024, 4.398, 4.012], [-4.012, 4.398, 4.012], [-12.035, 4.398, 4.012], [-8.024, 0.0, 6.018], [-10.03, 1.294, 6.018], [-4.012, 0.0, 6.018], [-6.018, 1.294, 6.018], [-12.035, 0.0, 6.018], [-2.006, 1.294, 6.018], [-0.08, 4.343, 7.968], [-8.005, 4.383, 7.974], [-3.954, 4.418, 8.058], [-5.978, 2.913, 7.94], [-10.041, 2.883, 8.032], [-2.033, 2.726, 8.164], [-10.041, 1.129, 9.854], [-0.068, 5.662, 9.918], [-7.958, 5.662, 9.964], [-4.133, 5.724, 10.081], [-6.053, 1.468, 10.026], [-2.16, 1.396, 10.486], [-11.917, 4.011, 11.669], [-4.843, 3.284, 11.628], [-5.987, 5.718, 11.682], [-7.795, 4.227, 11.938], [-1.286, 5.736, 12.032], [-1.828, 2.887, 12.2], [-10.148, 1.68, 12.263], [-3.63, 0.975, 12.63], [-9.912, 4.251, 12.722], [-8.087, 0.321, 13.114], [-2.611, 4.69, 13.417], [-7.981, 2.668, 13.44], [-6.263, 4.42, 13.668], [-0.304, 1.603, 13.74], [-5.938, 1.278, 13.951], [-0.167, 4.156, 14.018], [-4.165, 3.07, 14.14], [-10.451, 0.236, 14.43], [-10.245, 2.668, 14.739], [-4.206, 5.409, 14.722], [-2.401, 1.582, 14.849], [-8.537, 4.505, 14.984], [-8.247, 1.257, 15.391], [-2.229, 4.061, 15.491], [-6.581, 3.05, 15.625], [-0.55, 5.903, 15.772], [-6.335, 5.444, 15.974], [-0.33, 2.595, 16.066], [-4.668, 1.572, 16.186], [-10.712, 4.405, 16.346], [-4.423, 3.932, 16.703], [-10.408, 1.144, 16.758], [-2.77, 5.876, 16.981], [-8.786, 3.024, 16.994], [-2.481, 2.502, 17.333], [-8.501, 5.371, 17.377], [-0.847, 4.419, 17.711], [-6.858, 1.571, 17.588], [-0.542, 1.164, 18.129], [-6.577, 3.971, 18.024], [-4.919, 5.809, 18.226], [-10.948, 2.985, 18.367], [-4.638, 2.44, 18.641], [-10.675, 5.33, 18.745], [-3.02, 4.289, 18.94], [-9.037, 1.475, 18.954], [-2.668, 1.028, 19.373], [-8.752, 3.843, 19.418], [-1.076, 2.951, 19.764], [-7.115, 5.745, 19.606], [-0.793, 5.31, 20.137], [-6.838, 2.4, 20.012], [-11.22, 1.498, 20.344], [-5.185, 4.284, 20.178], [-10.917, 3.914, 20.801], [-4.948, 0.972, 20.579], [-3.212, 2.88, 20.969], [-9.244, 5.733, 20.935]]}, "structure_relaxed_in_r2scan": {"lattice_angstrom": [[0.0, 5.692, 0.0], [-12.035, 0.0, 0.0], [1.918, -0.359, 35.714]], "species": ["Ni", "Ni", "Ni", "Ni", "Mo", "Mo", "Ni", "Ni", "P", "Ni", "Ni", "Mo", "Ni", "Ni", "Ni", "Ni", "Ni", "P", "Ni", "P", "P", "In", "P", "Al", "Al", "P", "Al", "In", "In", "In", "P", "P", "P", "Al", "P", "Al", "P", "Al", "P", "In", "In", "In", "P", "P", "P", "Al", "P", "Al", "P", "Al", "P", "In", "In", "In", "P", "P", "P", "Al", "P", "Al", "P", "Al", "P", "In", "In", "In", "P", "P", "P", "Al", "P", "Al", "P", "Al", "P", "P", "P", "P", "In", "In", "In", "P", "Al", "Al", "Al", "P", "P", "P", "In", "Ni", "P", "Ni", "Ni", "In", "Ni", "Ni", "Ni", "P", "Ni", "Ni", "Ni", "Mo", "Mo", "Ni", "Ni", "Ni", "Ni", "Mo", "Mo", "Ni", "Ni", "Ni", "Ni", "Ni", "Ni", "Ni", "Ni", "Mo", "Mo", "Ni", "Ni", "Ni", "Ni", "Mo", "Mo", "Ni", "Ni", "Ni", "Ni", "Ni", "Ni", "Ni", "Ni", "Mo", "Mo", "Ni", "Ni", "Ni", "Ni", "Mo", "Mo", "Ni", "Ni", "Ni", "Ni"], "cartesian_positions_angstrom": [[-4.86, 5.585, -14.361], [-10.896, 2.718, -14.339], [-9.222, 4.55, -14.097], [-3.244, 1.836, -13.865], [-8.973, 1.289, -13.677], [-2.991, 4.283, -13.419], [-7.338, 3.175, -13.517], [-1.184, 0.389, -13.286], [-5.664, 1.671, -13.326], [-0.97, 2.753, -13.014], [-6.925, 5.534, -13.072], [-11.334, 4.654, -12.863], [-5.14, 3.515, -12.133], [-9.48, 3.094, -11.905], [-4.379, 0.687, -11.839], [-11.04, 1.193, -11.883], [-9.014, 5.459, -11.73], [-2.323, 5.48, -11.427], [-7.353, 1.789, -11.47], [-7.332, 3.994, -11.453], [-11.817, 3.107, -11.161], [-2.695, 2.541, -11.019], [-9.406, 1.479, -10.402], [-0.13, 5.372, -10.29], [-4.616, 4.809, -10.147], [-5.726, 1.248, -9.996], [-7.626, 5.582, -9.729], [-1.99, 2.703, -8.237], [-10.053, 2.798, -8.131], [-5.889, 2.804, -7.969], [-0.016, 4.43, -8.063], [-3.926, 4.375, -7.954], [-7.985, 4.268, -7.864], [-8.024, 0.0, -6.018], [-10.03, 1.294, -6.018], [-4.012, 0.0, -6.018], [-6.018, 1.294, -6.018], [-12.035, 0.0, -6.018], [-2.006, 1.294, -6.018], [-10.03, 2.846, -4.012], [-6.018, 2.846, -4.012], [-2.006, 2.846, -4.012], [-8.024, 4.398, -4.012], [-4.012, 4.398, -4.012], [-12.035, 4.398, -4.012], [-8.024, 0.0, -2.006], [-10.03, 1.294, -2.006], [-4.012, 0.0, -2.006], [-6.018, 1.294, -2.006], [-12.035, 0.0, -2.006], [-2.006, 1.294, -2.006], [-10.03, 2.846, 0.0], [-6.018, 2.846, 0.0], [-2.006, 2.846, 0.0], [-8.024, 4.398, 0.0], [-4.012, 4.398, 0.0], [-12.035, 4.398, 0.0], [-8.024, 0.0, 2.006], [-10.03, 1.294, 2.006], [-4.012, 0.0, 2.006], [-6.018, 1.294, 2.006], [-12.035, 0.0, 2.006], [-2.006, 1.294, 2.006], [-10.03, 2.846, 4.012], [-6.018, 2.846, 4.012], [-2.006, 2.846, 4.012], [-8.024, 4.398, 4.012], [-4.012, 4.398, 4.012], [-12.035, 4.398, 4.012], [-8.024, 0.0, 6.018], [-10.03, 1.294, 6.018], [-4.012, 0.0, 6.018], [-6.018, 1.294, 6.018], [-12.035, 0.0, 6.018], [-2.006, 1.294, 6.018], [-0.082, 4.335, 7.96], [-8.002, 4.397, 7.99], [-3.949, 4.407, 8.042], [-5.979, 2.916, 7.939], [-10.034, 2.887, 8.033], [-2.03, 2.712, 8.161], [-10.045, 1.122, 9.85], [-0.057, 5.636, 9.916], [-7.954, 5.682, 9.986], [-4.145, 5.731, 10.028], [-6.027, 1.49, 10.044], [-2.182, 1.386, 10.468], [-11.951, 3.984, 11.67], [-4.783, 3.317, 11.656], [-6.001, 5.722, 11.688], [-7.802, 4.206, 11.918], [-1.316, 5.712, 12.006], [-1.901, 2.917, 12.185], [-10.14, 1.682, 12.261], [-3.608, 1.01, 12.651], [-9.928, 4.259, 12.707], [-8.122, 0.293, 13.11], [-2.606, 4.681, 13.431], [-7.991, 2.634, 13.42], [-6.301, 4.416, 13.64], [-0.35, 1.601, 13.681], [-5.975, 1.256, 13.958], [-0.154, 4.178, 14.018], [-4.221, 3.037, 14.198], [-10.447, 0.256, 14.417], [-10.247, 2.662, 14.738], [-4.21, 5.412, 14.71], [-2.399, 1.578, 14.872], [-8.533, 4.491, 14.979], [-8.246, 1.255, 15.401], [-2.258, 4.039, 15.481], [-6.55, 3.045, 15.612], [-0.546, 5.914, 15.765], [-6.333, 5.434, 15.975], [-0.326, 2.594, 16.059], [-4.666, 1.556, 16.211], [-10.706, 4.414, 16.334], [-4.414, 3.942, 16.724], [-10.398, 1.14, 16.769], [-2.767, 5.87, 16.994], [-8.774, 3.026, 16.992], [-2.471, 2.504, 17.346], [-8.49, 5.365, 17.363], [-0.846, 4.412, 17.702], [-6.844, 1.561, 17.579], [-0.533, 1.169, 18.131], [-6.568, 3.978, 18.031], [-4.905, 5.816, 18.246], [-10.922, 2.99, 18.36], [-4.644, 2.455, 18.658], [-10.676, 5.335, 18.752], [-2.996, 4.299, 18.954], [-9.021, 1.471, 18.929], [-2.651, 1.032, 19.388], [-8.738, 3.867, 19.426], [-1.072, 2.956, 19.762], [-7.101, 5.762, 19.626], [-0.784, 5.309, 20.159], [-6.81, 2.417, 19.991], [-11.226, 1.499, 20.34], [-5.173, 4.299, 20.198], [-10.892, 3.92, 20.804], [-4.927, 0.994, 20.603], [-3.226, 2.906, 20.975], [-9.237, 5.776, 20.932]]}}, {"contact_face": "(100)", "contact_strains_percent": [5.6, -1.7], "area_angstrom2": 91.3, "formula": "Al24In28Mo31Ni98P53", "electron_barrier_eV": 0.85, "hole_barrier_eV": 1.38, "interface_energy_J_per_m2": 0.91, "rough_electron_barriers_at_the_semiconductors_upper_and_lower_faces_from_the_field_in_its_middle_eV": [0.68, 1.02], "k_mesh": [4, 2, 1], "largest_force_eV_per_angstrom": 0.072, "relaxation_settled": true, "thickest_mixed_layer_angstrom": 2.0, "contact_atoms": 129, "contact_atoms_over_3.6_angstrom_from_the_semiconductors": 90, "structure_from_the_learned_potential": {"lattice_angstrom": [[4.012, 5.692, 0.0], [-12.035, 5.692, 0.0], [-3.949, 3.23, 42.576]], "species": ["Ni", "Mo", "Ni", "Ni", "Ni", "Ni", "Ni", "Ni", "Ni", "Mo", "Ni", "Mo", "Ni", "Ni", "Ni", "Mo", "Ni", "Ni", "Mo", "Ni", "Mo", "Ni", "Ni", "Mo", "Ni", "Ni", "Ni", "Ni", "Ni", "Ni", "In", "In", "P", "P", "P", "P", "In", "In", "Ni", "Ni", "P", "P", "Al", "Al", "Al", "P", "Al", "P", "In", "In", "In", "In", "P", "P", "P", "P", "Al", "P", "Al", "P", "Al", "P", "Al", "P", "In", "In", "In", "In", "P", "P", "P", "P", "Al", "P", "Al", "P", "Al", "P", "Al", "P", "In", "In", "In", "In", "P", "P", "P", "P", "Al", "P", "Al", "P", "Al", "P", "Al", "P", "In", "In", "In", "In", "P", "P", "P", "P", "Al", "P", "Al", "P", "Al", "P", "Al", "P", "P", "P", "P", "In", "In", "In", "In", "P", "P", "P", "P", "Al", "Al", "Al", "P", "Al", "Ni", "In", "In", "In", "In", "P", "P", "P", "P", "P", "Mo", "Ni", "Ni", "Mo", "Mo", "Ni", "Ni", "Mo", "Ni", "Ni", "Ni", "Ni", "Ni", "Ni", "Ni", "Ni", "Ni", "Ni", "Ni", "Ni", "Ni", "Ni", "Ni", "Ni", "Ni", "Ni", "Mo", "Ni", "Ni", "Mo", "Mo", "Mo", "Ni", "Ni", "Ni", "Ni", "Ni", "Ni", "Ni", "Ni", "Mo", "Mo", "Mo", "Mo", "Ni", "Ni", "Ni", "Ni", "Ni", "Ni", "Ni", "Ni", "Ni", "Ni", "Ni", "Ni", "Ni", "Ni", "Ni", "Ni", "Mo", "Mo", "Mo", "Mo", "Ni", "Ni", "Ni", "Ni", "Ni", "Ni", "Ni", "Ni", "Mo", "Mo", "Mo", "Mo", "Ni", "Ni", "Ni", "Ni", "Ni", "Ni", "Ni", "Ni", "Ni", "Ni", "Ni", "Ni", "Ni", "Ni", "Ni", "Ni", "Mo", "Mo", "Mo", "Mo"], "cartesian_positions_angstrom": [[-0.221, 6.658, -16.047], [-7.918, 11.274, -16.063], [-9.458, 6.34, -16.047], [1.575, 4.944, -16.058], [-3.437, 3.534, -16.022], [-6.18, 9.495, -16.037], [-1.613, 1.71, -16.04], [-8.705, 8.814, -16.025], [-2.685, 5.921, -15.997], [-0.912, 4.156, -16.015], [-4.442, 7.76, -15.991], [-1.943, 8.454, -15.965], [-7.734, 4.525, -15.953], [0.852, 2.393, -15.985], [-5.223, 5.251, -15.939], [-6.924, 7.05, -15.906], [-1.705, 7.024, -14.049], [2.707, 5.957, -14.053], [-9.251, 4.918, -14.008], [-8.534, 7.345, -13.994], [-4.09, 6.285, -13.984], [-7.583, 9.69, -14.002], [0.086, 5.31, -13.993], [1.858, 3.59, -13.989], [-4.906, 3.861, -13.937], [-0.55, 2.785, -13.944], [-6.674, 5.561, -13.877], [-10.95, 6.633, -13.884], [-2.269, 4.609, -13.857], [-3.548, 8.754, -13.831], [-3.116, 2.021, -13.802], [-6.099, 7.926, -12.783], [-8.083, 10.994, -12.394], [-0.086, 4.131, -12.179], [-7.819, 4.672, -12.149], [-3.779, 4.654, -12.104], [-1.874, 8.439, -11.892], [-9.807, 7.92, -11.776], [1.723, 5.325, -11.811], [-2.021, 3.255, -11.752], [-2.036, 1.501, -10.35], [-6.017, 7.136, -10.19], [-4.039, 5.796, -10.039], [0.071, 5.656, -10.048], [3.891, 5.791, -10.029], [-1.935, 6.952, -9.93], [-7.879, 5.664, -9.943], [-9.978, 6.776, -9.682], [-2.044, 2.812, -8.102], [-6.023, 8.551, -8.074], [-1.937, 8.553, -7.97], [-10.034, 8.597, -7.939], [-8.049, 10.113, -8.056], [-3.995, 4.445, -8.05], [-0.021, 4.384, -8.034], [-7.968, 4.345, -7.987], [-8.024, 5.692, -6.018], [-6.018, 6.986, -6.018], [-4.012, 5.692, -6.018], [-2.006, 6.986, -6.018], [-12.035, 5.692, -6.018], [-10.03, 6.986, -6.018], [0.0, 5.692, -6.018], [-2.006, 1.294, -6.018], [-6.018, 8.538, -4.012], [-6.018, 2.846, -4.012], [2.006, 2.846, -4.012], [-2.006, 2.846, -4.012], [-8.024, 4.398, -4.012], [-4.012, 4.398, -4.012], [-8.024, 10.09, -4.012], [0.0, 4.398, -4.012], [-8.024, 5.692, -2.006], [-6.018, 6.986, -2.006], [-4.012, 5.692, -2.006], [-2.006, 6.986, -2.006], [-12.035, 5.692, -2.006], [-10.03, 6.986, -2.006], [0.0, 5.692, -2.006], [-2.006, 1.294, -2.006], [-6.018, 8.538, 0.0], [-6.018, 2.846, 0.0], [2.006, 2.846, 0.0], [-2.006, 2.846, 0.0], [-8.024, 4.398, 0.0], [-4.012, 4.398, 0.0], [-8.024, 10.09, 0.0], [0.0, 4.398, 0.0], [-8.024, 5.692, 2.006], [-6.018, 6.986, 2.006], [-4.012, 5.692, 2.006], [-2.006, 6.986, 2.006], [-12.035, 5.692, 2.006], [-10.03, 6.986, 2.006], [0.0, 5.692, 2.006], [-2.006, 1.294, 2.006], [-6.018, 8.538, 4.012], [-6.018, 2.846, 4.012], [2.006, 2.846, 4.012], [-2.006, 2.846, 4.012], [-8.024, 4.398, 4.012], [-4.012, 4.398, 4.012], [-8.024, 10.09, 4.012], [0.0, 4.398, 4.012], [-8.024, 5.692, 6.018], [-6.018, 6.986, 6.018], [-4.012, 5.692, 6.018], [-2.006, 6.986, 6.018], [-12.035, 5.692, 6.018], [-10.03, 6.986, 6.018], [0.0, 5.692, 6.018], [-2.006, 1.294, 6.018], [0.008, 4.366, 8.014], [-8.031, 10.106, 8.037], [-8.042, 4.403, 8.074], [-6.029, 8.598, 7.933], [-10.021, 8.576, 7.944], [-1.998, 8.582, 7.997], [-2.026, 2.858, 8.02], [-4.01, 4.441, 8.137], [-6.103, 6.978, 9.831], [-10.104, 7.046, 9.906], [-1.972, 6.926, 9.903], [0.015, 5.635, 10.009], [-8.112, 5.761, 10.05], [-7.994, 11.321, 10.084], [-1.968, 1.222, 10.034], [-4.067, 5.779, 10.201], [2.299, 5.4, 12.024], [-6.504, 8.115, 11.98], [-1.168, 8.002, 12.002], [-10.255, 8.396, 12.016], [-1.954, 2.666, 12.089], [-0.14, 5.029, 12.34], [-7.498, 10.605, 12.394], [-8.254, 5.56, 12.488], [-3.769, 8.641, 12.499], [-4.294, 5.285, 12.588], [-9.98, 6.028, 14.068], [-7.394, 6.748, 14.112], [-0.514, 6.448, 14.115], [-4.868, 7.276, 14.154], [-3.83, 3.334, 14.164], [-1.259, 3.954, 14.152], [-5.828, 4.882, 14.159], [1.23, 4.571, 14.257], [-8.248, 4.194, 14.22], [-6.713, 9.234, 14.219], [0.396, 2.114, 14.23], [-2.887, 5.72, 14.222], [-2.122, 1.373, 14.254], [3.579, 5.337, 14.278], [-2.381, 8.191, 14.242], [-9.144, 8.473, 14.289], [-6.371, 7.785, 16.201], [-5.623, 10.301, 16.204], [-0.304, 4.99, 16.238], [-5.35, 3.554, 16.217], [0.429, 7.461, 16.228], [-8.858, 7.071, 16.241], [-2.768, 4.285, 16.234], [-4.574, 5.967, 16.225], [-3.882, 8.492, 16.234], [-11.394, 6.384, 16.277], [-1.089, 2.495, 16.234], [2.182, 5.696, 16.3], [1.421, 3.143, 16.319], [-2.059, 6.788, 16.252], [-7.127, 5.329, 16.255], [-8.123, 9.588, 16.3], [-2.122, 1.378, 18.323], [-3.118, 5.637, 18.3], [-8.157, 4.204, 18.293], [-9.145, 8.466, 18.336], [-0.589, 6.358, 18.311], [-5.631, 4.923, 18.292], [-6.615, 9.188, 18.302], [0.386, 2.073, 18.336], [1.149, 4.554, 18.339], [-3.859, 3.146, 18.285], [-4.874, 7.386, 18.286], [-9.887, 5.974, 18.306], [-8.389, 10.991, 18.351], [-1.355, 3.89, 18.317], [-2.376, 8.161, 18.304], [-7.386, 6.726, 18.309], [2.182, 5.678, 20.394], [-2.829, 4.256, 20.363], [-3.845, 8.52, 20.362], [-8.853, 7.093, 20.388], [0.425, 7.437, 20.365], [-4.594, 6.004, 20.36], [-5.598, 10.274, 20.381], [1.428, 3.16, 20.398], [-0.336, 4.965, 20.384], [-5.354, 3.54, 20.359], [-6.36, 7.805, 20.374], [-11.368, 6.383, 20.396], [-1.088, 2.488, 20.384], [-2.094, 6.759, 20.363], [-7.114, 5.328, 20.372], [-8.111, 9.596, 20.398], [-2.121, 1.361, 22.441], [-3.129, 5.631, 22.423], [-8.142, 4.21, 22.442], [-9.146, 8.476, 22.468], [-0.607, 6.345, 22.433], [-5.626, 4.926, 22.428], [-6.625, 9.191, 22.455], [0.408, 2.082, 22.458], [1.153, 4.55, 22.466], [-3.864, 3.134, 22.421], [-4.87, 7.398, 22.428], [-9.88, 5.973, 22.459], [-8.385, 10.991, 22.464], [-1.362, 3.884, 22.444], [-2.371, 8.148, 22.426], [-7.39, 6.72, 22.45], [2.184, 5.667, 24.519], [-2.824, 4.261, 24.49], [-3.842, 8.519, 24.49], [-8.861, 7.104, 24.534], [0.424, 7.427, 24.473], [-4.58, 6.003, 24.487], [-5.605, 10.279, 24.522], [1.415, 3.179, 24.579], [-0.316, 4.966, 24.521], [-5.348, 3.543, 24.484], [-6.355, 7.798, 24.504], [-11.367, 6.391, 24.525], [-1.082, 2.482, 24.494], [-2.092, 6.752, 24.487], [-7.11, 5.332, 24.532], [-8.12, 9.597, 24.534]]}, "structure_relaxed_in_r2scan": {"lattice_angstrom": [[4.012, 5.692, 0.0], [-12.035, 5.692, 0.0], [-3.952, 3.223, 42.573]], "species": ["Ni", "Mo", "Ni", "Ni", "Ni", "Ni", "Ni", "Ni", "Ni", "Mo", "Ni", "Mo", "Ni", "Ni", "Ni", "Mo", "Ni", "Ni", "Mo", "Ni", "Mo", "Ni", "Ni", "Mo", "Ni", "Ni", "Ni", "Ni", "Ni", "Ni", "In", "In", "P", "P", "P", "P", "In", "In", "Ni", "Ni", "P", "P", "Al", "Al", "Al", "P", "Al", "P", "In", "In", "In", "In", "P", "P", "P", "P", "Al", "P", "Al", "P", "Al", "P", "Al", "P", "In", "In", "In", "In", "P", "P", "P", "P", "Al", "P", "Al", "P", "Al", "P", "Al", "P", "In", "In", "In", "In", "P", "P", "P", "P", "Al", "P", "Al", "P", "Al", "P", "Al", "P", "In", "In", "In", "In", "P", "P", "P", "P", "Al", "P", "Al", "P", "Al", "P", "Al", "P", "P", "P", "P", "In", "In", "In", "In", "P", "P", "P", "P", "Al", "Al", "Al", "P", "Al", "Ni", "In", "In", "In", "In", "P", "P", "P", "P", "P", "Mo", "Ni", "Ni", "Mo", "Mo", "Ni", "Ni", "Mo", "Ni", "Ni", "Ni", "Ni", "Ni", "Ni", "Ni", "Ni", "Ni", "Ni", "Ni", "Ni", "Ni", "Ni", "Ni", "Ni", "Ni", "Ni", "Mo", "Ni", "Ni", "Mo", "Mo", "Mo", "Ni", "Ni", "Ni", "Ni", "Ni", "Ni", "Ni", "Ni", "Mo", "Mo", "Mo", "Mo", "Ni", "Ni", "Ni", "Ni", "Ni", "Ni", "Ni", "Ni", "Ni", "Ni", "Ni", "Ni", "Ni", "Ni", "Ni", "Ni", "Mo", "Mo", "Mo", "Mo", "Ni", "Ni", "Ni", "Ni", "Ni", "Ni", "Ni", "Ni", "Mo", "Mo", "Mo", "Mo", "Ni", "Ni", "Ni", "Ni", "Ni", "Ni", "Ni", "Ni", "Ni", "Ni", "Ni", "Ni", "Ni", "Ni", "Ni", "Ni", "Mo", "Mo", "Mo", "Mo"], "cartesian_positions_angstrom": [[-0.197, 6.687, -16.043], [-7.916, 11.286, -16.084], [-9.477, 6.35, -16.03], [1.574, 4.952, -16.058], [-3.443, 3.536, -16.004], [-6.181, 9.507, -16.023], [-1.628, 1.729, -16.033], [-8.704, 8.831, -16.029], [-2.681, 5.941, -15.988], [-0.904, 4.164, -16.038], [-4.464, 7.769, -15.986], [-1.965, 8.464, -15.964], [-7.758, 4.537, -15.919], [0.853, 2.408, -16.004], [-5.209, 5.263, -15.912], [-6.925, 7.056, -15.911], [-1.656, 7.03, -14.03], [2.72, 5.945, -14.055], [-9.279, 4.925, -13.976], [-8.547, 7.353, -13.974], [-4.055, 6.291, -13.981], [-7.581, 9.702, -13.998], [0.124, 5.324, -14.01], [1.852, 3.587, -14.015], [-4.945, 3.855, -13.908], [-0.536, 2.817, -13.952], [-6.664, 5.573, -13.844], [-10.958, 6.656, -13.903], [-2.246, 4.623, -13.88], [-3.538, 8.744, -13.806], [-3.089, 2.044, -13.775], [-6.111, 7.942, -12.792], [-8.039, 10.993, -12.395], [-0.126, 4.163, -12.188], [-7.812, 4.652, -12.142], [-3.77, 4.691, -12.134], [-1.874, 8.4, -11.877], [-9.859, 7.957, -11.766], [1.737, 5.268, -11.789], [-2.042, 3.276, -11.732], [-2.056, 1.483, -10.368], [-6.03, 7.122, -10.198], [-4.049, 5.784, -10.042], [0.049, 5.624, -10.058], [3.892, 5.789, -10.042], [-1.943, 6.933, -9.908], [-7.896, 5.659, -9.934], [-9.993, 6.766, -9.675], [-2.044, 2.782, -8.121], [-6.038, 8.536, -8.088], [-1.938, 8.555, -7.975], [-10.034, 8.595, -7.948], [-8.049, 10.118, -8.054], [-3.989, 4.438, -8.048], [-0.029, 4.376, -8.026], [-7.983, 4.336, -7.978], [-8.024, 5.692, -6.018], [-6.018, 6.986, -6.018], [-4.012, 5.692, -6.018], [-2.006, 6.986, -6.018], [-12.035, 5.692, -6.018], [-10.03, 6.986, -6.018], [0.0, 5.692, -6.018], [-2.006, 1.294, -6.018], [-6.018, 8.538, -4.012], [-6.018, 2.846, -4.012], [2.006, 2.846, -4.012], [-2.006, 2.846, -4.012], [-8.024, 4.398, -4.012], [-4.012, 4.398, -4.012], [-8.024, 10.09, -4.012], [0.0, 4.398, -4.012], [-8.024, 5.692, -2.006], [-6.018, 6.986, -2.006], [-4.012, 5.692, -2.006], [-2.006, 6.986, -2.006], [-12.035, 5.692, -2.006], [-10.03, 6.986, -2.006], [0.0, 5.692, -2.006], [-2.006, 1.294, -2.006], [-6.018, 8.538, 0.0], [-6.018, 2.846, 0.0], [2.006, 2.846, 0.0], [-2.006, 2.846, 0.0], [-8.024, 4.398, 0.0], [-4.012, 4.398, 0.0], [-8.024, 10.09, 0.0], [0.0, 4.398, 0.0], [-8.024, 5.692, 2.006], [-6.018, 6.986, 2.006], [-4.012, 5.692, 2.006], [-2.006, 6.986, 2.006], [-12.035, 5.692, 2.006], [-10.03, 6.986, 2.006], [0.0, 5.692, 2.006], [-2.006, 1.294, 2.006], [-6.018, 8.538, 4.012], [-6.018, 2.846, 4.012], [2.006, 2.846, 4.012], [-2.006, 2.846, 4.012], [-8.024, 4.398, 4.012], [-4.012, 4.398, 4.012], [-8.024, 10.09, 4.012], [0.0, 4.398, 4.012], [-8.024, 5.692, 6.018], [-6.018, 6.986, 6.018], [-4.012, 5.692, 6.018], [-2.006, 6.986, 6.018], [-12.035, 5.692, 6.018], [-10.03, 6.986, 6.018], [0.0, 5.692, 6.018], [-2.006, 1.294, 6.018], [0.006, 4.362, 8.004], [-8.032, 10.104, 8.033], [-8.042, 4.401, 8.056], [-6.032, 8.591, 7.939], [-10.02, 8.562, 7.96], [-1.996, 8.574, 8.012], [-2.027, 2.848, 8.029], [-4.011, 4.44, 8.134], [-6.101, 6.961, 9.832], [-10.094, 7.037, 9.938], [-1.97, 6.913, 9.916], [0.018, 5.637, 9.997], [-8.099, 5.75, 10.045], [-7.989, 11.318, 10.09], [-1.97, 1.213, 10.048], [-4.064, 5.775, 10.22], [2.299, 5.411, 11.984], [-6.506, 8.108, 11.976], [-1.162, 7.994, 12.011], [-10.237, 8.455, 12.013], [-2.075, 2.712, 12.065], [-0.132, 5.033, 12.325], [-7.487, 10.608, 12.395], [-8.242, 5.567, 12.498], [-3.807, 8.623, 12.476], [-4.291, 5.332, 12.611], [-9.965, 6.021, 14.097], [-7.397, 6.782, 14.076], [-0.497, 6.455, 14.106], [-4.858, 7.281, 14.145], [-3.85, 3.37, 14.178], [-1.232, 3.942, 14.086], [-5.865, 4.885, 14.133], [1.247, 4.591, 14.253], [-8.216, 4.209, 14.214], [-6.752, 9.251, 14.214], [0.445, 2.131, 14.251], [-2.84, 5.709, 14.25], [-2.091, 1.423, 14.266], [3.566, 5.367, 14.256], [-2.383, 8.198, 14.208], [-9.156, 8.48, 14.305], [-6.345, 7.798, 16.202], [-5.612, 10.306, 16.192], [-0.294, 4.981, 16.223], [-5.357, 3.559, 16.215], [0.442, 7.478, 16.217], [-8.863, 7.073, 16.245], [-2.772, 4.276, 16.238], [-4.566, 5.96, 16.208], [-3.875, 8.511, 16.232], [-11.386, 6.377, 16.28], [-1.075, 2.508, 16.241], [2.156, 5.684, 16.3], [1.438, 3.154, 16.317], [-2.044, 6.8, 16.247], [-7.12, 5.345, 16.26], [-8.113, 9.598, 16.307], [-2.11, 1.391, 18.318], [-3.093, 5.654, 18.295], [-8.143, 4.219, 18.3], [-9.121, 8.482, 18.339], [-0.596, 6.368, 18.304], [-5.65, 4.927, 18.29], [-6.622, 9.199, 18.31], [0.373, 2.079, 18.336], [1.14, 4.554, 18.34], [-3.865, 3.149, 18.287], [-4.875, 7.384, 18.271], [-9.896, 5.977, 18.317], [-8.404, 11.002, 18.363], [-1.361, 3.901, 18.323], [-2.394, 8.166, 18.31], [-7.395, 6.736, 18.32], [2.164, 5.664, 20.398], [-2.85, 4.243, 20.362], [-3.868, 8.504, 20.358], [-8.872, 7.082, 20.394], [0.438, 7.429, 20.365], [-4.58, 5.994, 20.35], [-5.584, 10.268, 20.392], [1.443, 3.15, 20.404], [-0.321, 4.96, 20.383], [-5.34, 3.535, 20.358], [-6.345, 7.799, 20.371], [-11.352, 6.377, 20.402], [-1.084, 2.486, 20.388], [-2.09, 6.755, 20.359], [-7.11, 5.326, 20.372], [-8.107, 9.594, 20.406], [-2.097, 1.372, 22.448], [-3.115, 5.64, 22.42], [-8.126, 4.219, 22.44], [-9.135, 8.484, 22.48], [-0.624, 6.346, 22.43], [-5.639, 4.93, 22.429], [-6.636, 9.194, 22.46], [0.395, 2.086, 22.465], [1.144, 4.55, 22.469], [-3.87, 3.131, 22.414], [-4.877, 7.397, 22.42], [-9.886, 5.974, 22.467], [-8.399, 10.994, 22.472], [-1.376, 3.89, 22.441], [-2.389, 8.152, 22.413], [-7.404, 6.73, 22.448], [2.166, 5.656, 24.531], [-2.842, 4.248, 24.485], [-3.858, 8.509, 24.485], [-8.876, 7.095, 24.551], [0.436, 7.422, 24.46], [-4.569, 5.997, 24.481], [-5.593, 10.277, 24.527], [1.423, 3.17, 24.592], [-0.304, 4.956, 24.53], [-5.338, 3.539, 24.477], [-6.345, 7.794, 24.514], [-11.362, 6.388, 24.54], [-1.077, 2.484, 24.502], [-2.089, 6.752, 24.473], [-7.11, 5.331, 24.523], [-8.115, 9.594, 24.533]]}}], "notes_on_the_results": {"notes": ["in cell 3 the two interfaces together are rich in the semiconductor's anions, as the search could choose among a face's endings and add atoms; a real contact with fewer to draw on could have another barrier", "in all of its cells the two crystals have mixed, so the interface isn't abrupt: the barrier there is that of the mixed layer found, and not of the contact's own crystal and face, and the interface energy includes the heat of that reaction, as far as this thin cell and short search let it go", "the search could add or remove atoms at the chemical potentials given, as if from a reservoir, and the interface energy includes what that gained; had the two crystals been their only source, with pure elements left over or the alloy's proportions shifted, the same cells would give 0.79 J/m², or less if those elements reacted in turn"]}, "run_times": ["structure search with the learned potential PET-MAD, 6 runs (145 to 286 atoms): 817 to 1,920 s each on 16 vCPUs (AMD EPYC).", "r²SCAN relaxation in our DFT code, 3 runs (234 to 273 atoms): 189 to 782 s each on 60 vCPUs (AMD EPYC, Intel Xeon).", "r²SCAN single point in our DFT code (235 atoms): 608 s on 60 vCPUs (AMD EPYC).", "r²SCAN single point in our DFT code, 2 runs (234 to 273 atoms): 193 to 299 s each on 60 vCPUs (AMD EPYC).", "r²SCAN relaxation in our DFT code (145 atoms): 161 s on 16 vCPUs (Intel Xeon).", "r²SCAN single point in our DFT code (145 atoms): 162 s on 16 vCPUs (AMD EPYC)."]}